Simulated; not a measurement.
{"formula": "La3Si2O8Cl", "space_group": "C2/c", "property": "Bader charges", "method": {"name": "r²SCAN, with Bader's analysis of the density", "program": "our DFT code", "known_error": "In our tests on over 100 crystals, our DFT code's and VASP's mean charges of an element differed by 0.01 e in the median, and by about 0.3 e at most, in perchlorates, where our DFT code's match a calculation with all the electrons."}, "notes": ["A Bader charge is not an oxidation state: in a salt it's usually smaller, and in an alloy it also counts how the atoms share the space.", "Our own script averages the atoms' charges, and gives any maximum of the density on a bond between two like atoms of a non-metal or metalloid to those atoms.", "The remaining notes are on the crystal's structure and ground state.", "The gap in r²SCAN is typically 20 to 30% too narrow, by our tests."], "structure": {"cell": {"a": 14.547, "b": 6.53, "c": 8.855, "beta": 98.39}, "sites": [["La", "4e", 0, 0.0676, 0.25], ["La", "8f", 0.1849, 0.3963, 0.67], ["Si", "8f", 0.1583, 0.0557, 0.0265], ["O", "8f", 0.0789, 0.1209, 0.5323], ["O", "8f", 0.145, 0.2354, 0.1467], ["O", "8f", 0.1545, 0.1175, 0.8486], ["O", "8f", 0.2412, 0.4435, 0.4187], ["Cl", "4e", 0, 0.5257, 0.25]], "relaxed_in": "r²SCAN", "starting_structure": "a measured one from the Crystallography Open Database"}, "values": {"mean_charges_e": {"La": 2.25, "Si": 3.29, "O": -1.57, "Cl": -0.75}, "mean_basin_volumes_Å3": {"La": 18.3, "Si": 2.8, "O": 14.7, "Cl": 30.1}}, "ground_state": {"method": "r²SCAN", "program": "our DFT code", "energy_above_hull_meV_per_atom": 0, "magnetic_order": "none"}, "run_times": {"this_property": ["Our DFT code, r²SCAN single point with Bader charges (28 atoms, 100 k-points): 18 s on 16 vCPUs (AMD EPYC)."]}}